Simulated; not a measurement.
{"formula": "C17H13AgClN3S", "space_group": "P-1", "property": "relaxed structure and formation energy", "method": {"name": "r²SCAN+rVV10", "program": "dft", "known_error": "On molecular and organic crystals with hydrogen in our tests, none with a Hubbard U, it put 14 formation energies 0.1 eV per atom below their measured enthalpies, and made volumes 5% too small, on average. Its competing phases and elements may have used any of our builds. Put on one zero, their energies agreed within 0.13 meV per atom in nine of ten, but about one magnetic run in fifty ended in another state."}, "notes": ["DFT took every step of the relaxation. No distortion of lower symmetry was looked for, except any that an order of spins or orbitals brings, so the crystal may be unstable against one.", "The hull is built from a list of measured and predicted phases of these elements, in the same method. Most of those were relaxed by a learned potential and then loosely by DFT, which in a few left the potential's cell as it was.", "In our tests the cohesive energies of 22 transition metals missed by 0.4 eV per atom on average, and a compound carries its elements' errors in proportion.", "The formation energy leaves out zero-point energy, which matters with so much hydrogen.", "The cohesive energy is relative to free atoms, and not to free molecules.", "An organic compound can lie far above the hull and still keep, since its bonds change only over high barriers.", "The groups are judged by their atoms' distances, and leave out bonds to metals.", "A label such as C1 counts that element's sites, in the structure's order.", "The formation energy is relative to fcc Ag, graphite, N₂ molecules, H₂ molecules, orthorhombic S₈ and Cl₂ molecules.", "Our list of phases has no other structure of this formula, so none was compared.", "r²SCAN+rVV10 puts Cu's and Ag's filled d levels too high, so such a compound's gap is typically 0.6 to 1.1 eV too narrow, and can close."], "structure": {"cell": {"a": 9.322, "b": 9.48, "c": 9.813, "alpha": 105.09, "beta": 102.62, "gamma": 107.89}, "sites": [["Ag", "2i", 0.0041, 0.0027, 0.3119], ["C", "2i", 0.0243, 0.2781, 0.0167], ["C", "2i", 0.1328, 0.9877, 0.1648], ["C", "2i", 0.1746, 0.5248, 0.1553], ["C", "2i", 0.1758, 0.4564, 0.6289], ["C", "2i", 0.2166, 0.9096, 0.9674], ["C", "2i", 0.2128, 0.6127, 0.6368], ["C", "2i", 0.2331, 0.6696, 0.2725], ["C", "2i", 0.2518, 0.5066, 0.0468], ["C", "2i", 0.2949, 0.3968, 0.644], ["C", "2i", 0.3219, 0.0567, 0.0578], ["C", "2i", 0.3437, 0.2503, 0.3065], ["C", "2i", 0.3674, 0.7907, 0.2801], ["C", "2i", 0.3685, 0.7094, 0.6597], ["C", "2i", 0.3859, 0.6281, 0.0537], ["C", "2i", 0.4436, 0.7703, 0.1725], ["C", "2i", 0.451, 0.4941, 0.668], ["C", "2i", 0.4892, 0.6508, 0.6766], ["N", "2i", 0.045, 0.3919, 0.1346], ["N", "2i", 0.1015, 0.8689, 0.0349], ["N", "2i", 0.2688, 0.101, 0.1771], ["H", "2i", 0.0546, 0.3803, 0.6106], ["H", "2i", 0.12, 0.6593, 0.6235], ["H", "2i", 0.1756, 0.6865, 0.3566], ["H", "2i", 0.2128, 0.8296, 0.865], ["H", "2i", 0.2668, 0.2744, 0.6363], ["H", "2i", 0.2678, 0.3176, 0.2978], ["H", "2i", 0.3404, 0.2157, 0.4041], ["H", "2i", 0.4296, 0.132, 0.0488], ["H", "2i", 0.3947, 0.8301, 0.6623], ["H", "2i", 0.4145, 0.9029, 0.3718], ["H", "2i", 0.4437, 0.6108, 0.9695], ["H", "2i", 0.4565, 0.553, 0.3224], ["H", "2i", 0.4489, 0.1337, 0.8149], ["S", "2i", 0.1564, 0.3153, 0.9163], ["Cl", "2i", 0.1775, 0.9533, 0.5598]], "relaxed_in": "r²SCAN+rVV10", "before_relaxation": {"source": "a measured one from the Crystallography Open Database", "space_group": "P-1", "cell": {"a": 9.376, "b": 9.565, "c": 10.155, "alpha": 107.14, "beta": 102.19, "gamma": 107.44}, "sites": [["Ag", "2i", 0.0167, 0.0035, 0.3251], ["C", "2i", 0.0251, 0.2801, 0.0124], ["C", "2i", 0.1335, 0.9891, 0.1701], ["C", "2i", 0.1747, 0.5275, 0.153], ["C", "2i", 0.1802, 0.4638, 0.6311], ["C", "2i", 0.2053, 0.9118, 0.9673], ["C", "2i", 0.2207, 0.6175, 0.6356], ["C", "2i", 0.2334, 0.6725, 0.2716], ["C", "2i", 0.2478, 0.5101, 0.0454], ["C", "2i", 0.2955, 0.402, 0.6503], ["C", "2i", 0.3085, 0.0598, 0.055], ["C", "2i", 0.3382, 0.2583, 0.303], ["C", "2i", 0.3646, 0.7942, 0.2807], ["C", "2i", 0.3765, 0.7095, 0.6583], ["C", "2i", 0.3796, 0.6321, 0.0537], ["C", "2i", 0.4376, 0.7746, 0.1734], ["C", "2i", 0.4514, 0.4946, 0.6746], ["C", "2i", 0.4931, 0.6486, 0.6788], ["N", "2i", 0.046, 0.3927, 0.131], ["N", "2i", 0.0984, 0.8698, 0.0395], ["N", "2i", 0.2632, 0.1043, 0.1777], ["H", "2i", 0.0734, 0.401, 0.6149], ["H", "2i", 0.1415, 0.6599, 0.623], ["H", "2i", 0.1841, 0.687, 0.3444], ["H", "2i", 0.2052, 0.8489, 0.8753], ["H", "2i", 0.268, 0.2967, 0.6469], ["H", "2i", 0.2753, 0.323, 0.291], ["H", "2i", 0.3353, 0.2391, 0.3932], ["H", "2i", 0.3961, 0.1224, 0.0367], ["H", "2i", 0.4034, 0.8141, 0.6597], ["H", "2i", 0.4062, 0.893, 0.3612], ["H", "2i", 0.4281, 0.6187, 0.9802], ["H", "2i", 0.4694, 0.5476, 0.3115], ["H", "2i", 0.4719, 0.14, 0.8174], ["S", "2i", 0.1521, 0.3182, 0.9127], ["Cl", "2i", 0.1745, 0.9535, 0.5609]]}}, "values": {"formation_energy_eV_per_atom": 0.006, "energy_above_hull_meV_per_atom": 247, "cohesive_energy_eV_per_atom": 5.09, "band_gap_eV": 2.72, "gap_is_direct": false, "least_direct_gap_eV": 2.8, "density_g_per_cm3": 1.92, "volume_Å3_per_atom": 10.47, "magnetic_order": "none", "covalent_groups_of_non_metals_per_formula_unit": {"C17H13N3S": 1}, "dimensions_of_bonding": 0, "is_polar": false, "nearest_neighbours_Å": {"C–H": 1.08, "C–N": 1.29, "C–C": 1.35, "C–S": 1.74, "Ag–C": 2.07, "Ag–Cl": 2.39}, "neighbours": {"Ag": "1 C at 2.07 Å, 2 Cl at 2.39 and 2.84 Å and 1 S at 2.93 Å [AgCCl₂S, with angles of 73 to 165°]", "C1": "2 N at 1.29 and 1.39 Å (122° apart) and 1 S at 1.75 Å", "C2": "2 N at 1.34 and 1.37 Å (104° apart) and 1 Ag at 2.07 Å", "C3": "1 N at 1.38 Å and 2 C at 1.40 and 1.41 Å", "C4, C6, C7, C9, C12, C13, C14, C15 and C16": "1 H at 1.08 to 1.09 Å and 2 C at 1.39 to 1.40 Å (C–C–C 118 to 121°)", "C5 and C10": "1 H at 1.08 Å, 1 C at 1.35 Å and 1 N at 1.38 to 1.39 Å (C–C–N 106 to 107°)", "C8": "2 C at 1.39 and 1.41 Å (122° apart) and 1 S at 1.74 Å", "C11": "2 H at 1.09 Å (107° apart), 1 N at 1.47 Å and 1 C at 1.50 Å (N–C–C 115°)", "C17": "3 C (1 at 1.39, 1 at 1.40 and 1 at 1.50 Å)", "N1": "2 C at 1.29 and 1.38 Å (110° apart)", "N2 and N3": "3 C at 1.34 to 1.47 Å", "H1, H2, H3, H4, H5, H6, H7, H8, H9, H10, H11, H12 and H13": "1 C at 1.08 to 1.09 Å", "S": "2 C at 1.74 and 1.75 Å (88° apart) and 1 Ag at 2.93 Å", "Cl": "2 Ag at 2.39 and 2.84 Å (90° apart)"}, "shortest_distances_of_other_pairs_Å": {"Ag–N": 3.06, "Ag–Ag": 3.72}, "lowest_mixture_of_other_formulas": [{"formula": "C", "share_of_atoms": 0.465}, {"formula": "(NH4)2S", "space_group": "Fm-3m", "share_of_atoms": 0.306, "formation_energy_eV_per_atom": -0.377, "structure_is_from": "OQMD"}, {"formula": "NH4Cl", "space_group": "P-43m", "share_of_atoms": 0.167, "formation_energy_eV_per_atom": -0.706, "structure_is_from": "the Materials Project"}, {"formula": "CH4", "space_group": "I-43m", "share_of_atoms": 0.035, "formation_energy_eV_per_atom": -0.258, "structure_is_from": "the Materials Project"}, {"formula": "Ag", "share_of_atoms": 0.028}], "energy_above_that_mixture_meV_per_atom": 247}, "measured": ["Measured at 100 K: a = 9.376 Å, b = 9.565 Å, c = 10.155 Å, α = 107.14°, β = 102.19° and γ = 107.44° (Wang et al., Organometallics, 2014; COD 4083196). The relaxed volume is 3.9% smaller. In the measured cell, the relaxed fractional coordinates put every atom but H within 0.16 Å of its measured place, and every H within 0.29 Å. A measured place of H is often rough, above all where it was found with X-rays, which hardly see H and put it too near the atom that it is bonded to."], "notes_on_the_results": {"notes": ["Through its 1 S and 2 Cl, Ag shares an edge with 1 Ag. That count leaves out C and N.", "The strongest bonds, judged by their lengths, form separate Ag₂C₃₄N₆H₂₆S₂Cl₂ groups, and the shortest contact between those is H–H at 2.16 Å. Between atoms other than H it is C–S at 3.37 Å.", "Started from a learned potential's guess instead, DFT ends with 66 of the 72 atoms over 0.15 Å from the places that are given, by up to 2.05 Å for H, in a cell that is strained by up to 19%. That is 113 meV higher for all 72 atoms together, though on another k-mesh.", "No moments survive from a start with parallel spins.", "The band gap is indirect, from Γ to the zone-boundary point k = (0.5, −0.5, 0.5). The least direct gap lies at a point near k = (0.37, −0.48, 0.34). Here k is in the reciprocal axes of the conventional cell."]}, "run_times": {"relaxation_and_ground_state": ["The learned potential PET-MAD, first guess at the structure, which DFT may not use (72 atoms): 3.2 min on 4 vCPUs (AMD EPYC).", "r²SCAN+rVV10 single point, 2 runs (72 atoms, spin-polarised): 18 s (12 k-points) and 27 s (18 k-points) on 16 vCPUs (Intel Xeon).", "r²SCAN+rVV10 relaxation, 7 runs (72 atoms): from 21 s (18 k-points, 2 steps) to 83 s (18 k-points, 13 steps) on 16 vCPUs (Intel Xeon), summing to 6.1 min.", "r²SCAN+rVV10 single point with band energies, 3 runs (72 atoms, 18 k-points): from 26 s (bands at 15 k-points) to 47 s (bands at 76 k-points) on 16 vCPUs (Intel Xeon), summing to 1.9 min.", "Together these used 2.5 vCPU-hours."]}}